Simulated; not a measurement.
{"step": "TiBr4* + SiCl3* → TiBr3* + SiBrCl3*", "face": "C54-TiSi₂(131)", "about": "Part of a network of reactions for the thermal atomic layer deposition of TiSi2 on itself. The slab was cut from the crystal at rev-vdW-DF2's lattice (a = 4.805, b = 8.267, c = 8.541 Å), and is 7.5 Å thick, with its lowest 50% of atoms held and Si and Ti outermost. In rev-vdW-DF2 its surface energy is 10% above that of the lowest face that was tried, (111), at chemical potentials midway between those of the film's equilibria with its two neighbouring solids. In rev-vdW-DF2's tests of this slab with Cl, CO and an adatom, a finer k-mesh than the energies' moved an energy of adsorption by up to 0.01 eV (0.8%), a wider cell (where the site was the same) by 0.008 eV (0.5%), and more held layers by 0.01 eV (0.7%), where the percentages are of those energies' mean size. By rev-vdW-DF2's static energies this ending would take up more Si even at the film's Si-poor limit, so a lone fragment here binds to a face that would probably be partly covered. The film is taken to be this form of the crystal, though it may grow in another, or be amorphous.", "method": "Plane-wave PAW DFT in our DFT code. rev-vdW-DF2 made the structures and vibrations, from starts that learned potentials proposed, and r²SCAN+rVV10, optB88-vdW and RPBE are single points on those structures. optB88-vdW is close kin to rev-vdW-DF2, so their agreement shows little, and RPBE has no dispersion, so it binds large fragments too weakly. A star marks what is adsorbed. Each fragment is alone in its cell on a clean face, where a film that grows is crowded and rough. Energies are electronic, with no zero-point energy unless they say so. The slab is Ti40Si80, with its lowest 60 atoms held, in a cell of 1.84 nm² by 25 Å, with a dipole correction. Its k-mesh is 2×2 shifted for structures and 3×3 for energies, which are extrapolated from a Gaussian smearing of 0.2 eV. Each energy had a search for lower electronic states. rev-vdW-DF2's also tested for a magnet, and the other methods have spin only where it found one. Wavenumbers are with the slab held still, so by the reduced mass the stretch of a bond to one of its atoms is too low, by up to about half where that atom is much the lighter. Reactants and products are each at their lowest found, and apart, from runs that aren't among those timed here. For a metal complex that any cycle doses, a whole silane, H2, O2, O3 and N2O, that is only among the forms in which it lands from the gas. Atoms count as bonded within 1.22 times the sum of their covalent radii plus 0.1 Å, and hollows of different stacking aren't told apart.", "search": "The learned potential PET-MAD began 18 scans and 40 guesses with the bonds half made, and refined the lowest, which it also tried at 24 other places. Another learned potential climbed from 32 copies of the lowest tops. DFT tried 1 of the lowest paths, and a lower one may exist. Moves between sites and conformers are taken to be faster than the step. One calculator jumped between all these structures, which is the likely cause of any warning on its trajectory's energy.", "known_errors": ["Against 15 barriers of small molecules on Ru, Rh, Ir and NiAl, derived from measurements (three are those of functionals that match molecular beams, one of them RPBE), the mean absolute error was 0.41 eV (46% of the mean size) in rev-vdW-DF2, 0.50 (55%) in r²SCAN+rVV10, 0.35 (39%) in optB88-vdW and 0.16 (18%) in RPBE. On average rev-vdW-DF2 put the 7 from the gas 0.56 eV (77%) too low, the 5 splittings on the surface 0.29 eV (31%) too low and the 3 recombinations 0.28 eV (22%) too high. In rev-vdW-DF2, 29 differences between them of over 0.2 eV (0.87 on average) were 58% off, and 86% had the right sign. So rev-vdW-DF2 missed our pass mark (0.2 eV and 25%, with differences under 50% off and 85% right in sign). RPBE met it. Trends between faces are barely tested. No measured case had a halogen, a precursor or a large ligand, or was on Mo or a silicide.", "In all 26 whole reactions that were checked against tabulated enthalpies (of metal halides, carbonyls and RuO₄), all four methods put the way from the gaseous precursor to the film too far uphill, by a mean 1.6 to 1.9 eV a molecule (47% to 57% of the mean size). Their spread doesn't show this error, and how it's shared among the steps is unknown.", "A random 162 steps were searched again on PET-MAD alone, about three times as hard and from another seed. In rev-vdW-DF2 its top was over 0.1 eV lower (about 14% of a typical barrier) in 24, and that much higher in 11. Only 10 of the lower ones were converged saddles that lead to the products, and those were at most 0.5 eV lower.", "As a test of the program alone, VASP made r²SCAN+rVV10 single points on the same structures for 1099 steps of smaller fragments without spin. Its barriers differed from our DFT code's by a mean 0.004 eV (0.6% of their mean size), and by at most 0.03."], "outcome": "The top is a saddle that was converged on DFT's forces, with a negative curvature along its mode. DFT relaxations from its two sides gave the structures before and after it. Those could stop at 0.05 eV/Å, so either may be a shelf and no true minimum.", "top_above_the_reactants_eV": {"rev-vdW-DF2": 0.42, "r²SCAN+rVV10": 0.46, "optB88-vdW": 0.35, "RPBE": 0.52, "range": "0.17 eV, 39% of their mean size (0.11 eV without RPBE)"}, "reaction_energy_eV": {"rev-vdW-DF2": 1.69, "r²SCAN+rVV10": 1.58, "optB88-vdW": 1.53, "RPBE": 0.98, "range": "0.71 eV, 49% of their mean size (0.16 eV without RPBE)", "signs": "agree"}, "rates": {"about": "By transition-state theory, at kT/h over the highest in free energy of the top and the two sides, with no tunnelling, diffusion or count of equivalent paths. Where two fragments meet, a constant is per site, and is to be multiplied by both coverages. The adsorbate's atoms vibrate harmonically on a rigid slab, with imaginary modes and those under 50 cm⁻¹ raised to that, which understates the entropy of what is loosely bound.", "°C": [200, 300, 400], "backward": "In every method its free energy only falls, so it's at the theory's ceiling of kT/h, about 1e13 per s."}, "in_rev-vdW-DF2": {"apart": {"TiBr4*": "Ti to 2 Si and 3 Ti; Br to 1 Ti (×3); Br to 1 Si and 1 Ti", "SiCl3*": "Cl to 1 Ti (×2); Si to 1 Si and 2 Ti", "TiBr3*": "Ti to 3 Si and 2 Ti; Br to 1 Ti (×2)", "SiBrCl3*": "Cl to 1 Ti; Br to 1 Ti"}, "along_the_path": {"before": {"eV_against_the_top_on_the_structures_mesh": -0.04, "parting_Ti1–Br2_Å": 3.03, "forming_Br2–Si7_Å": 3.1, "bonded": "Ti to 2 Si and 3 Ti; Br to 1 Si and 1 Ti; Br to 1 Ti (×3); Cl to 1 Ti (×2); Si to 1 Si"}, "top": {"eV_against_the_top_on_the_structures_mesh": 0.0, "parting_Ti1–Br2_Å": 3.73, "forming_Br2–Si7_Å": 2.66, "bonded": "Ti to 2 Si and 3 Ti; Br to 1 Ti (×4); Cl to 1 Ti (×2); Si to 1 Si"}, "after": {"eV_against_the_top_on_the_structures_mesh": -0.1, "parting_Ti1–Br2_Å": 4.12, "forming_Br2–Si7_Å": 2.37, "bonded": "Ti to 2 Si and 3 Ti; Br to 1 Ti (×4); Cl to 1 Ti (×2); Si to 1 Si"}}, "at_the_top": {"bonds_to_the_slab_Å": {"Ti1–Si(s)": [2.49, 2.52], "Ti1–Ti(s)": [3.02, 3.1, 3.22], "Br2–Ti(s)": [2.8], "Br3–Ti(s)": [2.53], "Br4–Ti(s)": [2.56], "Br5–Ti(s)": [2.75], "Cl6–Ti(s)": [2.37], "Si7–Si(s)": [2.52], "Cl9–Ti(s)": [2.49]}, "own_bonds_Å": {"Ti1–Br3": 2.59, "Ti1–Br4": 2.51, "Ti1–Br5": 2.49, "Br2–Si7": 2.66, "Cl6–Si7": 2.52, "Si7–Cl8": 2.1, "Si7–Cl9": 2.27}, "bader_charge_e": -1.44, "bader_charges_e": {"Ti1": 1.35, "Br2": -0.53, "Br3": -0.58, "Br4": -0.58, "Br5": -0.57, "Cl6": -0.62, "Si7": 1.48, "Cl8": -0.7, "Cl9": -0.68}, "work_function_eV": {"clean": 4.37, "with_it": 4.82}, "d_band_centre_of_the_bonded_atoms_when_clean_eV": 1.05, "largest_move_of_a_slab_atom_Å": 0.3, "wavenumbers_cm-1": "51i 46 53 58 63 64 69 78 83 99 103 110 118 126 128 134 136 148 155 172 212 216 258 263 289 317 481", "structure_Å": "Ti1 0.00 0.00 1.66; Br2 1.94 -3.17 2.06; Br3 -1.05 2.21 2.50; Br4 -1.61 -1.72 2.55; Br5 2.23 0.94 2.23; Cl6 6.24 -0.29 2.31; Si7 4.18 -1.74 2.19; Cl8 3.88 -1.50 4.26; Cl9 5.47 -3.60 2.32; Si(s) -0.82 0.23 -0.68; Ti(s) 1.89 0.96 -0.50; Ti(s) -1.52 -2.16 0.03; Ti(s) -0.79 2.66 0.02; Si(s) 1.00 -1.40 -0.19; Ti(s) 1.24 -3.90 -0.55; Ti(s) 6.53 0.18 0.01; Si(s) 3.99 -0.74 -0.11; Ti(s) 5.79 -4.59 0.05"}}, "notes": ["SiBrCl3* is taken as it lands from the gas, with no full bond from its Si to the slab. A form with one may be much lower, and may be the one in which it lands on another face.", "Whatever has over nine atoms other than H, or touched its own image, is in a wider cell than the rest. Each energy is taken against its own cell's clean slab.", "Past the top further bonds part, to give TiBr3* + SiBrCl2* + Cl*, so the path doesn't end at the equation's products, and any backward rate follows only from detailed balance. ", "In rev-vdW-DF2, r²SCAN+rVV10, optB88-vdW, RPBE the top lies below the reactants or the products, so the barrier is only the rise to the higher of those."], "run_times": ["a search for a fragment's poses with the learned potential PET-MAD (125 atoms): 1,941 s on 16 vCPUs (Intel Xeon).", "a search for a step's saddles with the learned potential PET-MAD (129 atoms): 3,069 s on 16 vCPUs (AMD EPYC).", "rev-vdW-DF2 search for a saddle and its ends in our DFT code, with the learned potential PET-MAD choosing the steps (129 atoms): 550 s on 16 vCPUs (AMD EPYC).", "rev-vdW-DF2 relaxation of a slab in our DFT code (120 atoms): 102 s on 16 vCPUs (AMD EPYC).", "rev-vdW-DF2 single point on a slab in our DFT code, with a search for lower electronic states, 3 runs (120 to 129 atoms): 82 to 1,619 s each on 16 vCPUs (AMD EPYC, Intel Xeon).", "r²SCAN+rVV10 single point on a slab in our DFT code, with a search for lower electronic states, 2 runs (120 to 129 atoms): 225 to 370 s each on 16 vCPUs (AMD EPYC).", "optB88-vdW single point on a slab in our DFT code, with a search for lower electronic states, 2 runs (120 to 129 atoms): 71 to 191 s each on 16 vCPUs (AMD EPYC, Intel Xeon).", "RPBE single point on a slab in our DFT code, with a search for lower electronic states, 2 runs (120 to 129 atoms): 67 to 80 s each on 16 vCPUs (AMD EPYC, Intel Xeon).", "searches for saddles and their ends with a learned potential, and not DFT (129 atoms): 32 s on one shared H100.", "rev-vdW-DF2 force constants of an adsorbate by finite differences in our DFT code, 2 runs (129 atoms): 542 to 602 s each on 16 vCPUs (AMD EPYC)."]}